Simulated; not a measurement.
{"material": "amorphous Ti₀.₉Mg₀.₁O₁.₉ on 4H-SiC", "family": "amorphous insulators on GaN and silicon carbide", "design": {"channel": "4H-SiC", "host": "Ti", "guest": "Mg", "share": 0.1, "nitrogen": 0}, "what": "one periodic stack of amorphous Ti₀.₉Mg₀.₁O₁.₉ and 4H-SiC(0001), with two interfaces", "formula": "Mg3Ti31C120H24O77Si120", "method": "Quenched from the melt with the learned potential PET-MAD, and partly relaxed in r²SCAN with the channel's inner planes held. The barriers use this stack's line-up, HSE06 edges for the channel, and dielectric-dependent PBE0 edges for the vibrating glass. The channel is two mirrored halves, whose backs are capped with hydrogen and face each other across a gap.", "check_against_measurements": {"summary": "Barriers for holes were compared with 18 photoemission values from three groups, mostly of simple oxides on GaN. A change of insulator within one group's values was 0.63 eV off, against 1.03 eV for predicting no change, but among the metal oxides alone it was hardly better than predicting no change. Barriers for electrons failed the same check (1.6 eV off, no better than no change), and oxynitrides, the interface's own dipole and the other properties are unchecked.", "properties": {"barrier for holes": {"bar": "missed, with an error in a change of 0.63 eV, where 0.5 was allowed and predicting no change gives 1.03", "least_change_taken_as_resolved": "0.65 eV"}}, "failed": {"barrier for electrons": "an error in a change of 1.63 eV, against a bar of 0.50 and 1.60 for predicting no change"}}, "known_limit": "Against 12 measured cases on GaN and SiC, ten of this method's conduction edges were within about 0.8 eV, as often high as low. MgO's was about 3 eV too low, and that of an oxide of Al and Ti 1.5 eV too high. So a change in the barrier for electrons between insulators was no better than predicting none.", "caveats": ["By our own rule, a cell is partly crystallised if its cations' strongest Bragg peak is over half a perfect crystal's. Glassy ones have 0.15 to 0.4 of it, and some lie between.", "The hybrid's gaps of these glasses can miss those of real films by about 2 eV either way. Silica's is 9.9 eV against a measured 8.9 (Afanas'ev and Stesmans, 2000), and MgO's barriers on GaN are 2.3 eV for holes and 0.1 for electrons, against a measured 1.2 and 2.8 (Supardan and colleagues, 2019)."], "quench_ps": 14.4, "partly_crystallised": false, "strongest_bragg_peak_of_the_cations": 0.202, "barriers_ev": {"electrons": -0.395, "holes": 1.908}, "r2scan_gap_at_one_k_point_ev": 1.817, "largest_force_left_ev_angstrom": 0.086, "structure_from_learned_potential": {"lattice_angstrom": [[9.228, 5.328, 0.0], [-9.228, 5.328, 0.0], [0.0, 0.0, 42.859]], "sites_fractional": [["Si", 0.0018, 0.5083, 0.6401], ["Si", 0.1698, 0.8388, 0.6383], ["Si", 0.0015, 0.0054, 0.6391], ["Si", 0.1691, 0.34, 0.6375], ["Si", 0.3345, 0.6718, 0.6383], ["Si", 0.3356, 0.1723, 0.64], ["Si", 0.501, 0.5071, 0.6397], ["Si", 0.6656, 0.8347, 0.6411], ["Si", 0.4997, 0.0043, 0.6396], ["Si", 0.6651, 0.3348, 0.6394], ["Si", 0.8369, 0.6749, 0.6406], ["Si", 0.8353, 0.1704, 0.6391], ["C", 0.1684, 0.6711, 0.6238], ["C", 0.3353, 0.0064, 0.6244], ["C", 0.1684, 0.171, 0.6247], ["C", 0.335, 0.5058, 0.6239], ["C", 0.5018, 0.8382, 0.625], ["C", 0.5001, 0.3386, 0.6251], ["C", 0.6691, 0.671, 0.6251], ["C", 0.833, 0.0017, 0.6253], ["C", 0.6678, 0.1691, 0.6248], ["C", 0.8329, 0.5044, 0.6259], ["C", 0.0026, 0.8393, 0.6246], ["C", 0.0006, 0.3391, 0.6249], ["Si", 0.1669, 0.6672, 0.5804], ["Si", 0.3337, 0.0012, 0.5806], ["Si", 0.167, 0.1669, 0.5806], ["Si", 0.3338, 0.5012, 0.5803], ["Si", 0.5005, 0.8342, 0.5809], ["Si", 0.4999, 0.3343, 0.5809], ["Si", 0.6672, 0.6673, 0.5811], ["Si", 0.8329, 0.9997, 0.581], ["Si", 0.6667, 0.1667, 0.5808], ["Si", 0.8331, 0.5009, 0.5813], ["Si", 0.0002, 0.8343, 0.5807], ["Si", 0.9998, 0.3345, 0.5807], ["C", 0.1667, 0.5, 0.5661], ["C", 0.3333, 0.8333, 0.5661], ["C", 0.1667, 1.0, 0.5661], ["C", 0.3333, 0.3333, 0.5661], ["C", 0.5, 0.6667, 0.5661], ["C", 0.5, 0.1667, 0.5661], ["C", 0.6667, 0.5, 0.5661], ["C", 0.8333, 0.8333, 0.5661], ["C", 0.6667, 1.0, 0.5661], ["C", 0.8333, 0.3333, 0.5661], ["C", 0.0, 0.6667, 0.5661], ["C", 0.0, 0.1667, 0.5661], ["Si", 0.1667, 0.5, 0.5219], ["Si", 0.3333, 0.8333, 0.5219], ["Si", 0.1667, 1.0, 0.5219], ["Si", 0.3333, 0.3333, 0.5219], ["Si", 0.5, 0.6667, 0.5219], ["Si", 0.5, 0.1667, 0.5219], ["Si", 0.6667, 0.5, 0.5219], ["Si", 0.8333, 0.8333, 0.5219], ["Si", 0.6667, 1.0, 0.5219], ["Si", 0.8333, 0.3333, 0.5219], ["Si", 0.0, 0.6667, 0.5219], ["Si", 0.0, 0.1667, 0.5219], ["C", 0.1667, 0.6667, 0.5072], ["C", 0.3333, 0.0, 0.5072], ["C", 0.1667, 0.1667, 0.5072], ["C", 0.3333, 0.5, 0.5072], ["C", 0.5, 0.8333, 0.5072], ["C", 0.5, 0.3333, 0.5072], ["C", 0.6667, 0.6667, 0.5072], ["C", 0.8333, 0.0, 0.5072], ["C", 0.6667, 0.1667, 0.5072], ["C", 0.8333, 0.5, 0.5072], ["C", 0.0, 0.8333, 0.5072], ["C", 0.0, 0.3333, 0.5072], ["Si", 0.1667, 0.6667, 0.4632], ["Si", 0.3333, 0.0, 0.4632], ["Si", 0.1667, 0.1667, 0.4632], ["Si", 0.3333, 0.5, 0.4632], ["Si", 0.5, 0.8333, 0.4632], ["Si", 0.5, 0.3333, 0.4632], ["Si", 0.6667, 0.6667, 0.4632], ["Si", 0.8333, 0.0, 0.4632], ["Si", 0.6667, 0.1667, 0.4632], ["Si", 0.8333, 0.5, 0.4632], ["Si", 0.0, 0.8333, 0.4632], ["Si", 0.0, 0.3333, 0.4632], ["C", 1.0, 0.5, 0.4486], ["C", 0.1667, 0.8333, 0.4486], ["C", 0.0, 0.0, 0.4486], ["C", 0.1667, 0.3333, 0.4486], ["C", 0.3333, 0.6667, 0.4486], ["C", 0.3333, 0.1667, 0.4486], ["C", 0.5, 0.5, 0.4486], ["C", 0.6667, 0.8333, 0.4486], ["C", 0.5, 1.0, 0.4486], ["C", 0.6667, 0.3333, 0.4486], ["C", 0.8333, 0.6667, 0.4486], ["C", 0.8333, 0.1667, 0.4486], ["Si", 1.0, 0.5, 0.4044], ["Si", 0.1667, 0.8333, 0.4044], ["Si", 0.0, 0.0, 0.4044], ["Si", 0.1667, 0.3333, 0.4044], ["Si", 0.3333, 0.6667, 0.4044], ["Si", 0.3333, 0.1667, 0.4044], ["Si", 0.5, 0.5, 0.4044], ["Si", 0.6667, 0.8333, 0.4044], ["Si", 0.5, 1.0, 0.4044], ["Si", 0.6667, 0.3333, 0.4044], ["Si", 0.8333, 0.6667, 0.4044], ["Si", 0.8333, 0.1667, 0.4044], ["C", 0.1667, 0.6667, 0.3897], ["C", 0.3333, 0.0, 0.3897], ["C", 0.1667, 0.1667, 0.3897], ["C", 0.3333, 0.5, 0.3897], ["C", 0.5, 0.8333, 0.3897], ["C", 0.5, 0.3333, 0.3897], ["C", 0.6667, 0.6667, 0.3897], ["C", 0.8333, 0.0, 0.3897], ["C", 0.6667, 0.1667, 0.3897], ["C", 0.8333, 0.5, 0.3897], ["C", 0.0, 0.8333, 0.3897], ["C", 0.0, 0.3333, 0.3897], ["H", 0.1667, 0.6667, 0.3647], ["H", 0.3333, 0.0, 0.3647], ["H", 0.1667, 0.1667, 0.3647], ["H", 0.3333, 0.5, 0.3647], ["H", 0.5, 0.8333, 0.3647], ["H", 0.5, 0.3333, 0.3647], ["H", 0.6667, 0.6667, 0.3647], ["H", 0.8333, 0.0, 0.3647], ["H", 0.6667, 0.1667, 0.3647], ["H", 0.8333, 0.5, 0.3647], ["H", 0.0, 0.8333, 0.3647], ["H", 0.0, 0.3333, 0.3647], ["Si", 0.0013, 0.4998, 0.0002], ["Si", 0.1717, 0.8324, 0.9996], ["Si", 1.0, 0.0023, 0.9996], ["Si", 0.1674, 0.3355, 0.9987], ["Si", 0.3333, 0.6626, 0.9994], ["Si", 0.3289, 0.1633, 0.9999], ["Si", 0.503, 0.5014, 0.9999], ["Si", 0.6723, 0.8292, 0.001], ["Si", 0.5021, 0.9994, 0.0001], ["Si", 0.6649, 0.3278, 0.0006], ["Si", 0.8375, 0.6612, 0.9985], ["Si", 0.8286, 0.1611, 0.0006], ["C", 0.1686, 0.6655, 0.0149], ["C", 0.3354, 0.0, 0.0147], ["C", 0.1655, 0.1679, 0.0144], ["C", 0.3344, 0.4985, 0.0147], ["C", 0.502, 0.8307, 0.0135], ["C", 0.4981, 0.331, 0.0136], ["C", 0.6716, 0.6635, 0.015], ["C", 0.8341, 0.9987, 0.0153], ["C", 0.6658, 0.1635, 0.0158], ["C", 0.833, 0.4958, 0.0148], ["C", 0.0023, 0.8336, 0.0128], ["C", 0.9983, 0.3304, 0.0137], ["Si", 0.1671, 0.6666, 0.0587], ["Si", 0.3337, 0.0001, 0.0587], ["Si", 0.1664, 0.1672, 0.0585], ["Si", 0.3333, 0.4996, 0.0586], ["Si", 0.5001, 0.8327, 0.0583], ["Si", 0.4994, 0.3329, 0.0583], ["Si", 0.6679, 0.666, 0.0587], ["Si", 0.8336, 0.9999, 0.059], ["Si", 0.6665, 0.1661, 0.0592], ["Si", 0.8332, 0.4994, 0.0587], ["Si", 0.0002, 0.8333, 0.0579], ["Si", 0.9997, 0.3328, 0.0583], ["C", 0.1667, 0.5, 0.0733], ["C", 0.3333, 0.8333, 0.0733], ["C", 0.1667, 1.0, 0.0733], ["C", 0.3333, 0.3333, 0.0733], ["C", 0.5, 0.6667, 0.0733], ["C", 0.5, 0.1667, 0.0733], ["C", 0.6667, 0.5, 0.0733], ["C", 0.8333, 0.8333, 0.0733], ["C", 0.6667, 1.0, 0.0733], ["C", 0.8333, 0.3333, 0.0733], ["C", 0.0, 0.6667, 0.0733], ["C", 0.0, 0.1667, 0.0733], ["Si", 0.1667, 0.5, 0.1175], ["Si", 0.3333, 0.8333, 0.1175], ["Si", 0.1667, 1.0, 0.1175], ["Si", 0.3333, 0.3333, 0.1175], ["Si", 0.5, 0.6667, 0.1175], ["Si", 0.5, 0.1667, 0.1175], ["Si", 0.6667, 0.5, 0.1175], ["Si", 0.8333, 0.8333, 0.1175], ["Si", 0.6667, 1.0, 0.1175], ["Si", 0.8333, 0.3333, 0.1175], ["Si", 0.0, 0.6667, 0.1175], ["Si", 0.0, 0.1667, 0.1175], ["C", 0.1667, 0.6667, 0.1322], ["C", 0.3333, 0.0, 0.1322], ["C", 0.1667, 0.1667, 0.1322], ["C", 0.3333, 0.5, 0.1322], ["C", 0.5, 0.8333, 0.1322], ["C", 0.5, 0.3333, 0.1322], ["C", 0.6667, 0.6667, 0.1322], ["C", 0.8333, 0.0, 0.1322], ["C", 0.6667, 0.1667, 0.1322], ["C", 0.8333, 0.5, 0.1322], ["C", 0.0, 0.8333, 0.1322], ["C", 0.0, 0.3333, 0.1322], ["Si", 0.1667, 0.6667, 0.1763], ["Si", 0.3333, 0.0, 0.1763], ["Si", 0.1667, 0.1667, 0.1763], ["Si", 0.3333, 0.5, 0.1763], ["Si", 0.5, 0.8333, 0.1763], ["Si", 0.5, 0.3333, 0.1763], ["Si", 0.6667, 0.6667, 0.1763], ["Si", 0.8333, 0.0, 0.1763], ["Si", 0.6667, 0.1667, 0.1763], ["Si", 0.8333, 0.5, 0.1763], ["Si", 0.0, 0.8333, 0.1763], ["Si", 0.0, 0.3333, 0.1763], ["C", 1.0, 0.5, 0.1908], ["C", 0.1667, 0.8333, 0.1908], ["C", 0.0, 0.0, 0.1908], ["C", 0.1667, 0.3333, 0.1908], ["C", 0.3333, 0.6667, 0.1908], ["C", 0.3333, 0.1667, 0.1908], ["C", 0.5, 0.5, 0.1908], ["C", 0.6667, 0.8333, 0.1908], ["C", 0.5, 1.0, 0.1908], ["C", 0.6667, 0.3333, 0.1908], ["C", 0.8333, 0.6667, 0.1908], ["C", 0.8333, 0.1667, 0.1908], ["Si", 1.0, 0.5, 0.235], ["Si", 0.1667, 0.8333, 0.235], ["Si", 0.0, 0.0, 0.235], ["Si", 0.1667, 0.3333, 0.235], ["Si", 0.3333, 0.6667, 0.235], ["Si", 0.3333, 0.1667, 0.235], ["Si", 0.5, 0.5, 0.235], ["Si", 0.6667, 0.8333, 0.235], ["Si", 0.5, 1.0, 0.235], ["Si", 0.6667, 0.3333, 0.235], ["Si", 0.8333, 0.6667, 0.235], ["Si", 0.8333, 0.1667, 0.235], ["C", 0.1667, 0.6667, 0.2497], ["C", 0.3333, 0.0, 0.2497], ["C", 0.1667, 0.1667, 0.2497], ["C", 0.3333, 0.5, 0.2497], ["C", 0.5, 0.8333, 0.2497], ["C", 0.5, 0.3333, 0.2497], ["C", 0.6667, 0.6667, 0.2497], ["C", 0.8333, 0.0, 0.2497], ["C", 0.6667, 0.1667, 0.2497], ["C", 0.8333, 0.5, 0.2497], ["C", 0.0, 0.8333, 0.2497], ["C", 0.0, 0.3333, 0.2497], ["H", 0.1667, 0.6667, 0.2747], ["H", 0.3333, 0.0, 0.2747], ["H", 0.1667, 0.1667, 0.2747], ["H", 0.3333, 0.5, 0.2747], ["H", 0.5, 0.8333, 0.2747], ["H", 0.5, 0.3333, 0.2747], ["H", 0.6667, 0.6667, 0.2747], ["H", 0.8333, 0.0, 0.2747], ["H", 0.6667, 0.1667, 0.2747], ["H", 0.8333, 0.5, 0.2747], ["H", 0.0, 0.8333, 0.2747], ["H", 0.0, 0.3333, 0.2747], ["O", 0.3121, 0.2219, 0.8484], ["Ti", 0.2346, 0.0485, 0.8238], ["O", 0.2503, 0.1716, 0.7368], ["O", 0.0658, 0.919, 0.7886], ["Ti", 0.7767, 0.3827, 0.746], ["O", 0.7934, 0.8747, 0.8027], ["O", 0.6572, 0.3044, 0.9629], ["O", 0.1756, 0.4386, 0.7878], ["O", 0.3229, 0.5049, 0.7285], ["O", 0.0278, 0.7417, 0.9066], ["O", 0.1202, 0.3403, 0.8979], ["Ti", 0.6163, 0.7422, 0.8347], ["O", 0.8034, 0.3745, 0.7866], ["O", 0.0143, 0.5115, 0.9622], ["O", 0.0078, 0.0214, 0.6781], ["Ti", 0.3856, 0.1533, 0.8822], ["O", 0.8592, 0.7013, 0.6783], ["O", 0.2652, 0.2319, 0.9039], ["O", 0.4922, 0.5232, 0.6773], ["Ti", 0.0696, 0.2724, 0.8167], ["O", 0.0119, 0.5281, 0.6776], ["O", 0.9315, 0.3421, 0.8467], ["O", 0.0563, 0.8951, 0.8473], ["Ti", 0.9317, 0.5765, 0.9299], ["O", 0.4534, 0.8134, 0.7314], ["O", 0.9061, 0.1823, 0.7915], ["Ti", 0.0057, 0.6916, 0.7067], ["Ti", 0.2897, 0.6351, 0.825], ["O", 0.9526, 0.9885, 0.9049], ["O", 0.9366, 0.3695, 0.7306], ["Ti", 0.5246, 0.194, 0.7083], ["O", 0.303, 0.7499, 0.7909], ["Ti", 0.3254, 0.3982, 0.8748], ["Ti", 0.8993, 0.9509, 0.8631], ["O", 0.0685, 0.2363, 0.7274], ["Ti", 0.1617, 0.09, 0.9307], ["O", 0.1927, 0.8344, 0.9619], ["O", 0.4283, 0.4063, 0.7739], ["O", 0.6874, 0.6237, 0.9085], ["Ti", 0.1897, 0.9934, 0.7532], ["O", 0.3282, 0.6489, 0.9611], ["Ti", 0.6615, 0.508, 0.8705], ["O", 0.8014, 0.1362, 0.9622], ["Ti", 0.4184, 0.908, 0.7698], ["O", 0.171, 0.2002, 0.7956], ["O", 0.1763, 0.6696, 0.8498], ["Ti", 0.0413, 0.7143, 0.8647], ["O", 0.0408, 0.8702, 0.7269], ["O", 0.5169, 0.5233, 0.9623], ["O", 0.6328, 0.681, 0.7321], ["Mg", 0.1336, 0.4859, 0.7093], ["O", 0.174, 0.3415, 0.6757], ["O", 0.8433, 0.1706, 0.6771], ["O", 0.1676, 0.6907, 0.7237], ["Ti", 0.3444, 0.9205, 0.9325], ["Ti", 0.8565, 0.1793, 0.7188], ["Ti", 0.9528, 0.3368, 0.8897], ["O", 0.4516, 0.7538, 0.8477], ["O", 0.0741, 0.5301, 0.908], ["Ti", 0.6825, 0.1955, 0.933], ["O", 0.4822, 0.0021, 0.6777], ["O", 0.9958, 0.0208, 0.9611], ["O", 0.5068, 0.006, 0.9615], ["Ti", 0.5725, 0.6593, 0.9306], ["O", 0.6447, 0.8596, 0.9127], ["O", 0.8092, 0.9971, 0.7378], ["Ti", 0.903, 0.7681, 0.8077], ["O", 0.3331, 0.1778, 0.6788], ["Ti", 0.1591, 0.1822, 0.6985], ["O", 0.8657, 0.5705, 0.7323], ["Ti", 0.4778, 0.6441, 0.7065], ["O", 0.5165, 0.6734, 0.7971], ["O", 0.5231, 0.3481, 0.8901], ["O", 0.6428, 0.3122, 0.6768], ["O", 0.3544, 0.8043, 0.9074], ["Mg", 0.8191, 0.8406, 0.7082], ["O", 0.1677, 0.35, 0.9603], ["O", 0.5242, 0.0949, 0.9045], ["O", 0.696, 0.8248, 0.9632], ["Ti", 0.5818, 0.5853, 0.7704], ["O", 0.1763, 0.8336, 0.6761], ["Ti", 0.7725, 0.006, 0.78], ["O", 0.3551, 0.9889, 0.7316], ["O", 0.8118, 0.1432, 0.9062], ["O", 0.6586, 0.3922, 0.8364], ["O", 0.0099, 0.1247, 0.8471], ["O", 0.341, 0.6788, 0.6772], ["Ti", 0.245, 0.3463, 0.7627], ["O", 0.2366, 0.4388, 0.8434], ["O", 0.3822, 0.5411, 0.9086], ["O", 0.2994, 0.1457, 0.962], ["Ti", 0.3347, 0.8357, 0.7041], ["O", 0.6591, 0.8225, 0.6789], ["O", 0.6788, 0.1742, 0.728], ["Ti", 0.8373, 0.4373, 0.8269], ["O", 0.5784, 0.3355, 0.7349], ["O", 0.3487, 0.0155, 0.8498], ["Mg", 0.5345, 0.9096, 0.8811], ["O", 0.9628, 0.6392, 0.8187], ["O", 0.2438, 0.9984, 0.9088], ["Ti", 0.2085, 0.5028, 0.9319], ["O", 0.3298, 0.0239, 0.7874], ["O", 0.8534, 0.6426, 0.9607], ["O", 0.5943, 0.987, 0.7866], ["O", 0.8102, 0.3714, 0.9149], ["O", 0.7168, 0.9275, 0.8558], ["O", 0.752, 0.6202, 0.7858], ["Ti", 0.8114, 0.9911, 0.9321], ["O", 0.8658, 0.5435, 0.8711], ["O", 0.7882, 0.7318, 0.8484], ["O", 0.5178, 0.5469, 0.8547]]}, "structure_after_r2scan": {"lattice_angstrom": [[9.228, 5.328, 0.0], [-9.228, 5.328, 0.0], [0.0, 0.0, 42.859]], "sites_fractional": [["Si", 0.9991, 0.5038, 0.64], ["Si", 0.1668, 0.8348, 0.6385], ["Si", 0.9988, 0.0019, 0.6389], ["Si", 0.1672, 0.3375, 0.6373], ["Si", 0.3327, 0.6688, 0.6381], ["Si", 0.3334, 0.1689, 0.6398], ["Si", 0.4993, 0.5035, 0.6393], ["Si", 0.6634, 0.8314, 0.641], ["Si", 0.4967, 0.9999, 0.6397], ["Si", 0.6627, 0.3311, 0.6396], ["Si", 0.834, 0.6707, 0.64], ["Si", 0.8332, 0.1675, 0.6388], ["C", 0.1661, 0.6678, 0.6241], ["C", 0.3328, 0.0029, 0.6246], ["C", 0.1665, 0.1683, 0.6248], ["C", 0.3335, 0.5031, 0.624], ["C", 0.4999, 0.8353, 0.6251], ["C", 0.4984, 0.3355, 0.6252], ["C", 0.667, 0.6681, 0.625], ["C", 0.831, 0.999, 0.6254], ["C", 0.6654, 0.1659, 0.6251], ["C", 0.8306, 0.5007, 0.6259], ["C", 0.0005, 0.8363, 0.6247], ["C", 0.999, 0.3362, 0.6248], ["Si", 0.1666, 0.6666, 0.5805], ["Si", 0.3332, 0.0006, 0.5807], ["Si", 0.1668, 0.1665, 0.5806], ["Si", 0.3335, 0.5008, 0.5803], ["Si", 0.5003, 0.8339, 0.5809], ["Si", 0.4997, 0.3338, 0.5809], ["Si", 0.6669, 0.6668, 0.581], ["Si", 0.8324, 0.999, 0.581], ["Si", 0.6662, 0.1661, 0.5809], ["Si", 0.8325, 0.5, 0.5813], ["Si", 0.0, 0.8339, 0.5807], ["Si", 0.9997, 0.3342, 0.5807], ["C", 0.1667, 0.5, 0.5661], ["C", 0.3333, 0.8333, 0.5661], ["C", 0.1667, 1.0, 0.5661], ["C", 0.3333, 0.3333, 0.5661], ["C", 0.5, 0.6667, 0.5661], ["C", 0.5, 0.1667, 0.5661], ["C", 0.6667, 0.5, 0.5661], ["C", 0.8333, 0.8333, 0.5661], ["C", 0.6667, 1.0, 0.5661], ["C", 0.8333, 0.3333, 0.5661], ["C", 0.0, 0.6667, 0.5661], ["C", 0.0, 0.1667, 0.5661], ["Si", 0.1667, 0.5, 0.5219], ["Si", 0.3333, 0.8333, 0.5219], ["Si", 0.1667, 1.0, 0.5219], ["Si", 0.3333, 0.3333, 0.5219], ["Si", 0.5, 0.6667, 0.5219], ["Si", 0.5, 0.1667, 0.5219], ["Si", 0.6667, 0.5, 0.5219], ["Si", 0.8333, 0.8333, 0.5219], ["Si", 0.6667, 1.0, 0.5219], ["Si", 0.8333, 0.3333, 0.5219], ["Si", 0.0, 0.6667, 0.5219], ["Si", 0.0, 0.1667, 0.5219], ["C", 0.1667, 0.6667, 0.5072], ["C", 0.3333, 0.0, 0.5072], ["C", 0.1667, 0.1667, 0.5072], ["C", 0.3333, 0.5, 0.5072], ["C", 0.5, 0.8333, 0.5072], ["C", 0.5, 0.3333, 0.5072], ["C", 0.6667, 0.6667, 0.5072], ["C", 0.8333, 0.0, 0.5072], ["C", 0.6667, 0.1667, 0.5072], ["C", 0.8333, 0.5, 0.5072], ["C", 0.0, 0.8333, 0.5072], ["C", 0.0, 0.3333, 0.5072], ["Si", 0.1667, 0.6667, 0.4632], ["Si", 0.3333, 0.0, 0.4632], ["Si", 0.1667, 0.1667, 0.4632], ["Si", 0.3333, 0.5, 0.4632], ["Si", 0.5, 0.8333, 0.4632], ["Si", 0.5, 0.3333, 0.4632], ["Si", 0.6667, 0.6667, 0.4632], ["Si", 0.8333, 0.0, 0.4632], ["Si", 0.6667, 0.1667, 0.4632], ["Si", 0.8333, 0.5, 0.4632], ["Si", 0.0, 0.8333, 0.4632], ["Si", 0.0, 0.3333, 0.4632], ["C", 1.0, 0.5, 0.4486], ["C", 0.1667, 0.8333, 0.4486], ["C", 0.0, 0.0, 0.4486], ["C", 0.1667, 0.3333, 0.4486], ["C", 0.3333, 0.6667, 0.4486], ["C", 0.3333, 0.1667, 0.4486], ["C", 0.5, 0.5, 0.4486], ["C", 0.6667, 0.8333, 0.4486], ["C", 0.5, 1.0, 0.4486], ["C", 0.6667, 0.3333, 0.4486], ["C", 0.8333, 0.6667, 0.4486], ["C", 0.8333, 0.1667, 0.4486], ["Si", 1.0, 0.5, 0.4044], ["Si", 0.1667, 0.8333, 0.4044], ["Si", 0.0, 0.0, 0.4044], ["Si", 0.1667, 0.3333, 0.4044], ["Si", 0.3333, 0.6667, 0.4044], ["Si", 0.3333, 0.1667, 0.4044], ["Si", 0.5, 0.5, 0.4044], ["Si", 0.6667, 0.8333, 0.4044], ["Si", 0.5, 1.0, 0.4044], ["Si", 0.6667, 0.3333, 0.4044], ["Si", 0.8333, 0.6667, 0.4044], ["Si", 0.8333, 0.1667, 0.4044], ["C", 0.1667, 0.6667, 0.3897], ["C", 0.3333, 0.0, 0.3897], ["C", 0.1667, 0.1667, 0.3897], ["C", 0.3333, 0.5, 0.3897], ["C", 0.5, 0.8333, 0.3897], ["C", 0.5, 0.3333, 0.3897], ["C", 0.6667, 0.6667, 0.3897], ["C", 0.8333, 0.0, 0.3897], ["C", 0.6667, 0.1667, 0.3897], ["C", 0.8333, 0.5, 0.3897], ["C", 0.0, 0.8333, 0.3897], ["C", 0.0, 0.3333, 0.3897], ["H", 0.1667, 0.6667, 0.3647], ["H", 0.3333, 0.0, 0.3647], ["H", 0.1667, 0.1667, 0.3647], ["H", 0.3333, 0.5, 0.3647], ["H", 0.5, 0.8333, 0.3647], ["H", 0.5, 0.3333, 0.3647], ["H", 0.6667, 0.6667, 0.3647], ["H", 0.8333, 0.0, 0.3647], ["H", 0.6667, 0.1667, 0.3647], ["H", 0.8333, 0.5, 0.3647], ["H", 0.0, 0.8333, 0.3647], ["H", 0.0, 0.3333, 0.3647], ["Si", 0.0012, 0.4997, 0.0006], ["Si", 0.171, 0.8326, 0.9997], ["Si", 0.9994, 0.0021, 0.9998], ["Si", 0.1669, 0.3346, 0.999], ["Si", 0.3325, 0.6625, 0.9999], ["Si", 0.3288, 0.1631, 0.0004], ["Si", 0.5024, 0.5017, 0.0], ["Si", 0.672, 0.8292, 0.0011], ["Si", 0.5011, 0.9995, 0.0002], ["Si", 0.6645, 0.3281, 0.0007], ["Si", 0.8369, 0.6606, 0.9986], ["Si", 0.8278, 0.161, 0.0008], ["C", 0.168, 0.6657, 0.0151], ["C", 0.3348, 0.9997, 0.0149], ["C", 0.1653, 0.1676, 0.0146], ["C", 0.3336, 0.498, 0.0147], ["C", 0.5017, 0.8309, 0.0133], ["C", 0.498, 0.3315, 0.0136], ["C", 0.6712, 0.6635, 0.015], ["C", 0.8336, 0.9987, 0.0154], ["C", 0.6654, 0.1637, 0.0158], ["C", 0.8327, 0.4954, 0.0148], ["C", 0.0016, 0.8334, 0.0127], ["C", 0.9981, 0.3301, 0.0137], ["Si", 0.167, 0.6666, 0.0588], ["Si", 0.3336, 1.0, 0.0587], ["Si", 0.1663, 0.1671, 0.0586], ["Si", 0.3331, 0.4993, 0.0586], ["Si", 0.5, 0.8327, 0.0583], ["Si", 0.4994, 0.333, 0.0583], ["Si", 0.6679, 0.6659, 0.0587], ["Si", 0.8335, 0.9998, 0.0591], ["Si", 0.6664, 0.1661, 0.0592], ["Si", 0.8331, 0.4992, 0.0587], ["Si", 0.0001, 0.8333, 0.0579], ["Si", 0.9995, 0.3326, 0.0584], ["C", 0.1667, 0.5, 0.0733], ["C", 0.3333, 0.8333, 0.0733], ["C", 0.1667, 1.0, 0.0733], ["C", 0.3333, 0.3333, 0.0733], ["C", 0.5, 0.6667, 0.0733], ["C", 0.5, 0.1667, 0.0733], ["C", 0.6667, 0.5, 0.0733], ["C", 0.8333, 0.8333, 0.0733], ["C", 0.6667, 1.0, 0.0733], ["C", 0.8333, 0.3333, 0.0733], ["C", 0.0, 0.6667, 0.0733], ["C", 0.0, 0.1667, 0.0733], ["Si", 0.1667, 0.5, 0.1175], ["Si", 0.3333, 0.8333, 0.1175], ["Si", 0.1667, 1.0, 0.1175], ["Si", 0.3333, 0.3333, 0.1175], ["Si", 0.5, 0.6667, 0.1175], ["Si", 0.5, 0.1667, 0.1175], ["Si", 0.6667, 0.5, 0.1175], ["Si", 0.8333, 0.8333, 0.1175], ["Si", 0.6667, 1.0, 0.1175], ["Si", 0.8333, 0.3333, 0.1175], ["Si", 0.0, 0.6667, 0.1175], ["Si", 0.0, 0.1667, 0.1175], ["C", 0.1667, 0.6667, 0.1322], ["C", 0.3333, 0.0, 0.1322], ["C", 0.1667, 0.1667, 0.1322], ["C", 0.3333, 0.5, 0.1322], ["C", 0.5, 0.8333, 0.1322], ["C", 0.5, 0.3333, 0.1322], ["C", 0.6667, 0.6667, 0.1322], ["C", 0.8333, 0.0, 0.1322], ["C", 0.6667, 0.1667, 0.1322], ["C", 0.8333, 0.5, 0.1322], ["C", 0.0, 0.8333, 0.1322], ["C", 0.0, 0.3333, 0.1322], ["Si", 0.1667, 0.6667, 0.1763], ["Si", 0.3333, 0.0, 0.1763], ["Si", 0.1667, 0.1667, 0.1763], ["Si", 0.3333, 0.5, 0.1763], ["Si", 0.5, 0.8333, 0.1763], ["Si", 0.5, 0.3333, 0.1763], ["Si", 0.6667, 0.6667, 0.1763], ["Si", 0.8333, 0.0, 0.1763], ["Si", 0.6667, 0.1667, 0.1763], ["Si", 0.8333, 0.5, 0.1763], ["Si", 0.0, 0.8333, 0.1763], ["Si", 0.0, 0.3333, 0.1763], ["C", 1.0, 0.5, 0.1908], ["C", 0.1667, 0.8333, 0.1908], ["C", 0.0, 0.0, 0.1908], ["C", 0.1667, 0.3333, 0.1908], ["C", 0.3333, 0.6667, 0.1908], ["C", 0.3333, 0.1667, 0.1908], ["C", 0.5, 0.5, 0.1908], ["C", 0.6667, 0.8333, 0.1908], ["C", 0.5, 1.0, 0.1908], ["C", 0.6667, 0.3333, 0.1908], ["C", 0.8333, 0.6667, 0.1908], ["C", 0.8333, 0.1667, 0.1908], ["Si", 1.0, 0.5, 0.235], ["Si", 0.1667, 0.8333, 0.235], ["Si", 0.0, 0.0, 0.235], ["Si", 0.1667, 0.3333, 0.235], ["Si", 0.3333, 0.6667, 0.235], ["Si", 0.3333, 0.1667, 0.235], ["Si", 0.5, 0.5, 0.235], ["Si", 0.6667, 0.8333, 0.235], ["Si", 0.5, 1.0, 0.235], ["Si", 0.6667, 0.3333, 0.235], ["Si", 0.8333, 0.6667, 0.235], ["Si", 0.8333, 0.1667, 0.235], ["C", 0.1667, 0.6667, 0.2497], ["C", 0.3333, 0.0, 0.2497], ["C", 0.1667, 0.1667, 0.2497], ["C", 0.3333, 0.5, 0.2497], ["C", 0.5, 0.8333, 0.2497], ["C", 0.5, 0.3333, 0.2497], ["C", 0.6667, 0.6667, 0.2497], ["C", 0.8333, 0.0, 0.2497], ["C", 0.6667, 0.1667, 0.2497], ["C", 0.8333, 0.5, 0.2497], ["C", 0.0, 0.8333, 0.2497], ["C", 0.0, 0.3333, 0.2497], ["H", 0.1667, 0.6667, 0.2747], ["H", 0.3333, 0.0, 0.2747], ["H", 0.1667, 0.1667, 0.2747], ["H", 0.3333, 0.5, 0.2747], ["H", 0.5, 0.8333, 0.2747], ["H", 0.5, 0.3333, 0.2747], ["H", 0.6667, 0.6667, 0.2747], ["H", 0.8333, 0.0, 0.2747], ["H", 0.6667, 0.1667, 0.2747], ["H", 0.8333, 0.5, 0.2747], ["H", 0.0, 0.8333, 0.2747], ["H", 0.0, 0.3333, 0.2747], ["O", 0.3034, 0.2378, 0.8506], ["Ti", 0.2234, 0.0581, 0.8226], ["O", 0.2317, 0.1554, 0.737], ["O", 0.0443, 0.9179, 0.7874], ["Ti", 0.761, 0.3684, 0.7457], ["O", 0.7709, 0.8649, 0.8023], ["O", 0.6557, 0.3051, 0.963], ["O", 0.15, 0.4159, 0.7832], ["O", 0.3217, 0.4987, 0.7286], ["O", 0.0248, 0.7418, 0.9065], ["O", 0.1162, 0.3388, 0.896], ["Ti", 0.6074, 0.7395, 0.8361], ["O", 0.7914, 0.3686, 0.7865], ["O", 0.0153, 0.5097, 0.9625], ["O", 0.0046, 0.0162, 0.6782], ["Ti", 0.3831, 0.1644, 0.8823], ["O", 0.8526, 0.6913, 0.678], ["O", 0.2792, 0.2514, 0.9064], ["O", 0.4903, 0.5158, 0.6773], ["Ti", 0.0581, 0.2756, 0.8152], ["O", 0.005, 0.5184, 0.6779], ["O", 0.923, 0.3458, 0.8463], ["O", 0.0522, 0.9055, 0.8468], ["Ti", 0.9322, 0.5743, 0.9304], ["O", 0.4423, 0.807, 0.7327], ["O", 0.89, 0.1718, 0.7921], ["Ti", 0.992, 0.6721, 0.7058], ["Ti", 0.2861, 0.6488, 0.8278], ["O", 0.9514, 0.9945, 0.9048], ["O", 0.9237, 0.3581, 0.7312], ["Ti", 0.5128, 0.1814, 0.7068], ["O", 0.2897, 0.7438, 0.7914], ["Ti", 0.3074, 0.4004, 0.874], ["Ti", 0.8979, 0.9566, 0.8631], ["O", 0.0662, 0.2372, 0.7269], ["Ti", 0.1654, 0.1035, 0.9316], ["O", 0.1915, 0.8349, 0.9619], ["O", 0.4196, 0.3981, 0.774], ["O", 0.681, 0.6267, 0.9087], ["Ti", 0.17, 0.9758, 0.7527], ["O", 0.326, 0.6472, 0.9616], ["Ti", 0.6579, 0.5091, 0.8712], ["O", 0.7993, 0.1364, 0.9623], ["Ti", 0.4056, 0.8994, 0.769], ["O", 0.166, 0.1974, 0.7973], ["O", 0.1709, 0.6867, 0.8518], ["Ti", 0.0297, 0.7225, 0.8646], ["O", 0.0231, 0.8491, 0.7268], ["O", 0.5143, 0.5244, 0.9624], ["O", 0.6243, 0.6788, 0.7328], ["Mg", 0.1241, 0.4714, 0.7108], ["O", 0.172, 0.3385, 0.6756], ["O", 0.8407, 0.1675, 0.6768], ["O", 0.1572, 0.6772, 0.7237], ["Ti", 0.3412, 0.9269, 0.9325], ["Ti", 0.8458, 0.1705, 0.7184], ["Ti", 0.9457, 0.3358, 0.8893], ["O", 0.4474, 0.7634, 0.8496], ["O", 0.0723, 0.5275, 0.9083], ["Ti", 0.6776, 0.1934, 0.9334], ["O", 0.4756, 0.9934, 0.678], ["O", 0.9955, 0.0233, 0.9612], ["O", 0.5051, 0.0088, 0.9616], ["Ti", 0.5658, 0.6603, 0.9311], ["O", 0.6409, 0.8625, 0.9138], ["O", 0.8057, 0.9915, 0.7377], ["Ti", 0.8844, 0.7628, 0.8062], ["O", 0.329, 0.172, 0.679], ["Ti", 0.1545, 0.1778, 0.6976], ["O", 0.8487, 0.5542, 0.7314], ["Ti", 0.4741, 0.6363, 0.7054], ["O", 0.4974, 0.6639, 0.7997], ["O", 0.541, 0.3433, 0.8909], ["O", 0.6376, 0.3055, 0.6772], ["O", 0.3507, 0.8073, 0.9086], ["Mg", 0.8138, 0.8313, 0.7081], ["O", 0.1668, 0.346, 0.9602], ["O", 0.5203, 0.0929, 0.905], ["O", 0.6976, 0.8253, 0.9634], ["Ti", 0.562, 0.5815, 0.771], ["O", 0.1697, 0.8259, 0.6764], ["Ti", 0.7575, 0.9987, 0.7791], ["O", 0.3415, 0.978, 0.7316], ["O", 0.8075, 0.144, 0.906], ["O", 0.6516, 0.4036, 0.8349], ["O", 0.0003, 0.1299, 0.847], ["O", 0.3389, 0.6751, 0.6773], ["Ti", 0.2338, 0.3312, 0.7615], ["O", 0.2238, 0.4501, 0.8413], ["O", 0.3747, 0.5439, 0.9092], ["O", 0.2999, 0.1449, 0.9625], ["Ti", 0.3239, 0.8253, 0.7038], ["O", 0.6549, 0.8166, 0.679], ["O", 0.6678, 0.1593, 0.7277], ["Ti", 0.828, 0.4406, 0.8262], ["O", 0.5614, 0.3143, 0.7353], ["O", 0.3467, 0.0368, 0.8485], ["Mg", 0.5349, 0.9164, 0.883], ["O", 0.9522, 0.6412, 0.8181], ["O", 0.2406, 0.008, 0.9087], ["Ti", 0.2056, 0.5027, 0.9331], ["O", 0.3069, 0.0115, 0.7876], ["O", 0.8522, 0.6394, 0.9609], ["O", 0.5803, 0.9822, 0.7863], ["O", 0.8109, 0.3722, 0.9156], ["O", 0.7112, 0.9245, 0.8563], ["O", 0.7345, 0.6141, 0.785], ["Ti", 0.8098, 0.9919, 0.9328], ["O", 0.8582, 0.5445, 0.8713], ["O", 0.7846, 0.7333, 0.8479], ["O", 0.5081, 0.5477, 0.8569]]}, "definitions": "The barrier for holes is the channel's valence edge less the insulator's, and that for electrons is the insulator's conduction edge less the channel's. By our own rule, the glass's valence edge passes over one filled level for every 20 anions, which in oxides usually puts it 0.2 to 0.7 eV under the highest, and with nitrogen can put it further. Its conduction edge passes over up to as many empty levels that are spread over fewer than ten atoms.", "run_times": ["r²SCAN and HSE06 on the channel's crystal (8 atoms): 8 s on 16 vCPUs (Intel Xeon).", "melt, quench and vibrations of the glass with PET-MAD, 6 runs (107 atoms): 1,479 to 1,655 s each on 4 vCPUs (Intel Xeon).", "r²SCAN relaxation of the glass in the DFT code, 6 runs (107 atoms): 259 to 1,138 s each on 16 vCPUs (Intel Xeon).", "levels of the glass in the DFT code, once with HSE06 and twice with dielectric-dependent PBE0, 6 runs (107 atoms): 349 to 669 s each on 16 vCPUs (AMD EPYC, Intel Xeon).", "melt and quench of the insulator on the channel with PET-MAD, 10 runs (279 atoms): 1,366 to 5,157 s each on 16 vCPUs (AMD EPYC).", "r²SCAN relaxation of the stack in the DFT code, 10 runs (375 atoms): 208 to 536 s each on 16 vCPUs (Intel Xeon)."]}